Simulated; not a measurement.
{"fragment": "CH3C(C)O", "formula": "C3H3O", "face": "Ir(111)", "about": "Part of a network of reactions for the thermal atomic layer deposition of Ir on itself. The slab was cut from the crystal at rev-vdW-DF2's lattice (a = 3.859 Å), and is 11.1 Å thick, with its lowest 67% of atoms held. In rev-vdW-DF2's tests of this slab with Cl, CO and an adatom, a finer k-mesh than the energies' moved an energy of adsorption by up to 0.02 eV (1.0%), a wider cell (where the site was the same) by 0.05 eV (2.3%), and more held layers by 0.06 eV (2.9%), where the percentages are of those energies' mean size.", "method": "Plane-wave PAW DFT. rev-vdW-DF2 made the structures and vibrations, from starts that learned potentials proposed, and r²SCAN+rVV10, optB88-vdW and RPBE are single points on those structures. optB88-vdW is close kin to rev-vdW-DF2, so their agreement shows little, and RPBE has no dispersion, so it binds large fragments too weakly. A star marks what is adsorbed. Each fragment is alone in its cell on a clean face, where a film that grows is crowded and rough. Energies are electronic, with no zero-point energy unless they say so. The slab is Ir96, with its lowest 64 atoms held, in a cell of 1.03 nm² by 30 Å, with a dipole correction. Its k-mesh is 2×2 shifted for structures and 3×3 shifted for energies, which are extrapolated from a Gaussian smearing of 0.2 eV. Each energy had a search for lower electronic states. rev-vdW-DF2's also tested for a magnet, and the other methods have spin only where it found one. Free molecules and solids were relaxed in rev-vdW-DF2 too, in cells and meshes of their own, and each method has one cutoff for them and the slab. Atoms count as bonded within 1.22 times the sum of their covalent radii plus 0.1 Å, and hollows of different stacking aren't told apart. Wavenumbers are with the slab held still, so by the reduced mass the stretch of a bond to one of its atoms is too low, by up to about half where that atom is much the lighter.", "search": "The learned potential PET-MAD relaxed 56 starts, which were made by docking it at random sites. It then tried 32 changes to the lowest. Another learned potential relaxed 96 more starts. DFT relaxed 5 of the proposed structures.", "known_errors": ["Against 9 binding energies of H, O and small molecules on Ru, Rh and Ir, derived from measurements, the mean absolute error was 0.33 eV (29% of the mean size) in rev-vdW-DF2, 0.49 (43%) in r²SCAN+rVV10, 0.33 (29%) in optB88-vdW and 0.29 (25%) in RPBE. In rev-vdW-DF2, all of them were too strong. RPBE's error is mostly that of NH₃ and two alkanes, which it binds too weakly or not at all. In rev-vdW-DF2, 7 differences between them of over 0.2 eV (0.61 on average) were 25% off, and 100% had the right sign. So rev-vdW-DF2 missed our pass mark (0.2 eV and 25%, with differences under 50% off and 85% right in sign). Trends between faces are barely tested. No measured case had a halogen, a precursor or a large ligand, or was on Mo or a compound.", "A random 75 early fragments were searched again, about three times as hard and from another seed. In rev-vdW-DF2 that found a state over 0.1 eV lower (3% of a mean formation energy) in 6 of them, by at most 0.8 eV. The larger ones among them had had about 50 to 65 starts on PET-MAD, where later ones have 112."], "first_starts_that_became_something_else_on_PET-MAD": {"cyclo[C(CH3)CO]*": 2}, "formation_energy_eV": {"reaction": "3 CH4(g) + H2O(g) → CH3C(C)O* + 5.5 H2(g)", "rev-vdW-DF2": 2.83, "r²SCAN+rVV10": 3.14, "optB88-vdW": 2.8, "RPBE": 3.84, "range": "1.04 eV, 33% of their mean size (0.34 eV without RPBE)", "signs": "agree"}, "in_rev-vdW-DF2": {"bonded": "C to 3 Ir", "bonds_to_the_slab_Å": {"C1–Ir(s)": [2.02, 2.02, 2.04]}, "own_bonds_Å": {"C1–C2": 1.51, "C2–C3": 1.5, "C3–H4": 1.1, "C3–H5": 1.1, "C3–H6": 1.1, "C2–O7": 1.22}, "bader_charge_e": -0.35, "bader_charges_e": {"C1": -0.42, "C2": 1.0, "C3": -0.0, "H4": 0.04, "H5": 0.05, "H6": 0.04, "O7": -1.06}, "work_function_eV": {"clean": 5.75, "with_it": 5.67}, "d_band_centre_of_the_bonded_atoms_when_clean_eV": -2.13, "largest_move_of_a_slab_atom_Å": 0.1, "wavenumbers_cm-1": "27 64 65 103 238 251 413 511 577 604 882 937 989 1151 1325 1396 1405 1654 2946 2998 3057", "poses_and_their_eV_above_it_on_the_structures_mesh": [["C to 3 Ir", 0.0], ["C to 3 Ir; C to 1 Ir; O to 1 Ir", 0.12], ["C to 3 Ir; O to 1 Ir", 0.15]], "structure_Å": "C1 0.00 0.00 1.28; C2 0.04 -0.08 2.78; C3 0.98 0.85 3.50; H4 1.98 0.82 3.03; H5 1.04 0.57 4.56; H6 0.61 1.88 3.41; O7 -0.70 -0.87 3.35; Ir(s) 1.39 -0.82 0.07; Ir(s) -0.03 1.63 0.08; Ir(s) -1.44 -0.81 0.08"}, "run_times": ["a search for a fragment's poses with the learned potential PET-MAD (103 atoms): 371 s on 16 vCPUs (AMD EPYC).", "relaxations with a learned potential, and not DFT (103 atoms): 15 s on one shared H100.", "rev-vdW-DF2 relaxation of a slab, 6 runs (96 to 103 atoms): 58 to 525 s each on 16 vCPUs (AMD EPYC, Intel Xeon).", "rev-vdW-DF2 single point on a slab, with a search for lower electronic states, 3 runs (96 to 103 atoms): 37 to 725 s each on 16 vCPUs (AMD EPYC).", "r²SCAN+rVV10 single point on a slab, with a search for lower electronic states, 2 runs (96 to 103 atoms): 276 to 278 s each on 16 vCPUs (AMD EPYC).", "optB88-vdW single point on a slab, with a search for lower electronic states, 2 runs (96 to 103 atoms): 70 to 104 s each on 16 vCPUs (AMD EPYC).", "RPBE single point on a slab, with a search for lower electronic states, 2 runs (96 to 103 atoms): 52 to 108 s each on 16 vCPUs (AMD EPYC).", "rev-vdW-DF2 force constants of an adsorbate by finite differences in the DFT code, 2 runs (103 atoms): 415 to 545 s each on 16 vCPUs (AMD EPYC)."]}